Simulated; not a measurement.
{"formula": "CrRh6Zn", "space_group": "P4/mmm", "property": "plasma frequency and Fermi velocity", "method": {"name": "r²SCAN", "program": "The DFT code and BoltzTraP2 26.3.1", "known_error": "In our tests on 28 metals, its plasma frequencies missed the measured ones by 13% in the median and were mostly too high, most of all in the magnets Fe and FeSn, at 1.7 and 2.6 times the measured."}, "notes": ["BoltzTraP2 interpolated the bands from 4350 irreducible k-points. The sums over the Fermi surface are at 300 K, without spin–orbit coupling. The plasma frequency is Drude's, unscreened. All electrons are taken to have one mean free path λ, which isn't calculated. Correlations that make electrons heavier are left out.", "These are the figures of the magnetic order that is given, and can change much with that order.", "The remaining notes are on the crystal's structure and ground state.", "r²SCAN puts the magnetic metals Cr, Fe and Co too low in energy beside many of their compounds, so one that has been made can seem unstable, most of all where that element is among its competing phases.", "r²SCAN can give a metal moments that are too large, or that the real one lacks, and can choose the wrong order."], "values": {"plasma_frequency_eV": 4.28, "rms_fermi_velocity_1e5_m_per_s": 2.88, "resistivity_times_mean_free_path_1e-16_ohm_m2": 8.94, "lowest_plasma_frequency_eV": 3.61, "highest_plasma_frequency_eV": 4.58, "resistivity_times_mean_free_path_along_best_axis_1e-16_ohm_m2": 7.93, "resistivity_times_mean_free_path_along_worst_axis_1e-16_ohm_m2": 12.0}, "structure": {"cell": {"a": 3.783, "c": 7.587}, "sites": [["Cr", "1a", 0, 0, 0], ["Rh", "1c", 0.5, 0.5, 0], ["Rh", "1d", 0.5, 0.5, 0.5], ["Rh", "4i", 0, 0.5, 0.2458], ["Zn", "1b", 0, 0, 0.5]], "relaxed_in": "r²SCAN", "starting_structure": "a calculated one from the Alexandria database"}, "ground_state": {"method": "r²SCAN", "program": "dft", "energy_above_hull_meV_per_atom": 34, "magnetic_order": "antiferromagnetic"}, "notes_on_the_results": {"notes": ["The plasma frequency is 4.58 eV in the ab plane and 3.61 along c, with a root mean square of 4.28. On their own k-mesh, these sums have 1.14 states per eV and atom at the Fermi level.", "The resistivity times λ is 7.93 × 10⁻¹⁶ Ω m² in the ab plane and 12.0 along c, with a harmonic mean of 8.94."]}, "run_times": {"this_property": ["r²SCAN single point with band energies, 28 runs (16 atoms, 400 k-points, spin-polarised): from 18 s (bands at 46 k-points) to 83 s (bands at 320 k-points) on 16 vCPUs (AMD EPYC), summing to 25 min.", "BoltzTraP2, band interpolation and Boltzmann transport, 5 runs (16 atoms, 34 bands): from 6 s (46 irreducible k-points) to 32 s (1,624 irreducible k-points) on 4 vCPUs (Intel Xeon), summing to 61 s.", "BoltzTraP2, band interpolation and Boltzmann transport (16 atoms, 34 bands, 4,350 irreducible k-points): 2.3 min on 32 vCPUs (AMD EPYC).", "Together these used 7.9 vCPU-hours."]}}